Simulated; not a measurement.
{"formula": "Sc12ZnIn3", "space_group": "P4/mmm", "property": "plasma frequency and Fermi velocity", "method": {"name": "r²SCAN", "program": "The DFT code and BoltzTraP2 26.3.1", "known_error": "In our tests on 28 metals, its plasma frequencies missed the measured ones by 13% in the median and were mostly too high, most of all in the magnets Fe and FeSn, at 1.7 and 2.6 times the measured."}, "notes": ["BoltzTraP2 interpolated the bands from 960 irreducible k-points. The sums over the Fermi surface are at 300 K, without spin–orbit coupling. The plasma frequency is Drude's, unscreened. All electrons are taken to have one mean free path λ, which isn't calculated. Correlations that make electrons heavier are left out.", "These are the figures of the magnetic order that is given, and can change much with that order.", "The remaining notes are on the crystal's structure and ground state.", "r²SCAN can give a metal moments that are too large, or that the real one lacks, and can choose the wrong order."], "structure": {"cell": {"a": 4.5, "c": 17.917}, "sites": [["Sc", "1a", 0, 0, 0], ["Sc", "1b", 0, 0, 0.5], ["Sc", "2g", 0, 0, 0.2463], ["Sc", "4i", 0, 0.5, 0.1192], ["Sc", "4i", 0, 0.5, 0.3732], ["Zn", "1c", 0.5, 0.5, 0], ["In", "1d", 0.5, 0.5, 0.5], ["In", "2h", 0.5, 0.5, 0.2461]], "relaxed_in": "r²SCAN", "starting_structure": "a calculated one from the Alexandria database"}, "values": {"plasma_frequency_eV": 2.29, "rms_fermi_velocity_1e5_m_per_s": 2.52, "resistivity_times_mean_free_path_1e-16_ohm_m2": 26.4, "lowest_plasma_frequency_eV": 2.07, "highest_plasma_frequency_eV": 2.39, "resistivity_times_mean_free_path_along_best_axis_1e-16_ohm_m2": 23.9, "resistivity_times_mean_free_path_along_worst_axis_1e-16_ohm_m2": 33.5, "spin_polarisation_of_current_percent": 31}, "ground_state": {"method": "r²SCAN", "program": "dft", "energy_above_hull_meV_per_atom": 44, "magnetic_order": "ferromagnetic"}, "notes_on_the_results": {"notes": ["The plasma frequency is 2.39 eV in the ab plane and 2.07 along c, with a root mean square of 2.29.", "The resistivity times λ is 23.9 × 10⁻¹⁶ Ω m² in the ab plane and 33.5 along c, with a harmonic mean of 26.4.", "The mean plasma frequency is 1.85 eV for the majority spin and 1.35 eV for the minority spin, which add in squares. In these sums the two spins have 0.63 and 0.09 states per eV and atom, with root-mean-square velocities of 2.18 and 4.13 × 10⁵ m/s. With one relaxation time, the current's spin polarisation is 31%, in favour of the majority spin."]}, "run_times": {"this_property": ["r²SCAN single point with band energies, 10 runs (16 atoms, 576 k-points, spin-polarised): from 49 s (bands at 33 k-points) to 1.9 min (bands at 320 k-points) on 16 vCPUs (AMD EPYC), summing to 14 min.", "BoltzTraP2, band interpolation and Boltzmann transport, 5 runs (16 atoms, 25 bands): from 3 s (77 irreducible k-points) to 11 s (960 irreducible k-points) on 4 vCPUs (AMD EPYC), summing to 26 s.", "Together these used 3.7 vCPU-hours."]}}